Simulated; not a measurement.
{"formula": "OsGe2", "space_group": "C2/m", "property": "Seebeck coefficient against doping and temperature", "of": {"carriers": "electrons"}, "method": {"name": "Boltzmann equation at a constant relaxation time, on HSE06's bands with spin–orbit coupling, as our own script fitted them to its levels and r²SCAN's", "program": "The DFT code and BoltzTraP2 26.3.1", "known_error": "In our tests on five undoped semimetals at 300 K, it had the wrong sign in two, and missed the measured coefficients by 8 to 79 μV/K, while it gave another, Fe₂VAl, a false gap of about 1 eV. In later tests with the DFT code on ScAs and WSi₂, whose bands overlap by over 1 eV, it had the right signs, and missed their small coefficients by up to 7 μV/K. In our tests on 16 doped crystals with gaps under 1 eV in r²SCAN, it missed 66 measured coefficients by 20 μV/K in the median, and nine in ten by under 70."}, "notes": ["BoltzTraP2 interpolated the bands from 661 k-points that symmetry leaves distinct, and misses further points near the edges by about 1 meV.", "In an intermetallic compound of a transition metal, HSE06 can make the gap far too wide.", "The undoped values hang on the gap, and the coefficient above all on the assumption that electrons and holes have the same relaxation time.", "Each mass is that of one parabolic band with as many electrons and the same conductivity or Seebeck coefficient. Those are of the electrons alone, and count the undoped crystal's own among them.", "The values without an axis are for grains of all orientations side by side. In so low a symmetry the axes are the conductivity's principal ones, which are found anew at each doping and temperature.", "While one sign of carrier conducts, the coefficient depends on how the relaxation time changes with energy, and not on its length. The second set of values has scattering in proportion to the density of states, which in doped crystals missed measurements by more, nearly always falling short, and sometimes had the wrong sign.", "Doping only moves the Fermi level in the static crystal's bands, which is crude at 10²¹ per cm³. Phonon drag and polarons are left out, and whether the crystal can be so doped or so heated isn't calculated."], "caution": "Some of these results are doubtful; see the notes after them.", "values": {"net_doping_per_cm3": [1e+18, 1e+19, 1e+20, 1e+21], "seebeck_coefficient_microvolt_per_K": {"300 K": [-208, -334, -151, -41], "600 K": [87, -24, -211, -83], "900 K": [71, 48, -137, -121]}, "seebeck_coefficient_with_scattering_by_density_of_states_microvolt_per_K": {"300 K": [-72, -301, -123, -13], "600 K": [88, 4, -166, -32], "900 K": [61, 45, -89, -52]}, "seebeck_coefficient_by_axis_microvolt_per_K": {"best conducting": {"300 K": [-43, -323, -145, -45], "600 K": [203, 112, -191, -92], "900 K": [175, 158, -41, -135]}, "second": {"300 K": [-354, -335, -149, -42], "600 K": [-70, -165, -221, -81], "900 K": [-75, -97, -212, -113]}, "third": {"300 K": [-421, -355, -163, -36], "600 K": [-141, -222, -229, -73], "900 K": [-99, -121, -214, -109]}}, "conductivity_over_relaxation_time_1e18_per_ohm_m_s": {"300 K": [0.063, 0.38, 3.8, 35], "600 K": [1.2, 1.2, 3.9, 34], "900 K": [4.3, 4.3, 5.2, 33]}, "conductivity_over_relaxation_time_by_axis_1e18_per_ohm_m_s": {"best conducting": {"300 K": [0.095, 0.46, 4.5, 41], "600 K": [2.2, 2.0, 4.5, 41], "900 K": [7.8, 7.4, 6.9, 40]}, "second": {"300 K": [0.063, 0.44, 4.4, 38], "600 K": [0.95, 1.1, 4.4, 37], "900 K": [3.4, 3.4, 5.5, 35]}, "third": {"300 K": [0.031, 0.23, 2.5, 26], "600 K": [0.49, 0.58, 2.7, 25], "900 K": [1.9, 1.9, 3.2, 23]}}, "undoped_seebeck_coefficient_microvolt_per_K": {"300 K": 174, "600 K": 99, "900 K": 74}, "undoped_seebeck_coefficient_with_scattering_by_density_of_states_microvolt_per_K": {"300 K": 256, "600 K": 96, "900 K": 63}, "undoped_seebeck_coefficient_by_axis_microvolt_per_K": {"best conducting": {"300 K": 317, "600 K": 211, "900 K": 177}, "second": {"300 K": -44, "600 K": -58, "900 K": -72}, "third": {"300 K": -191, "600 K": -129, "900 K": -96}}, "undoped_conductivity_over_relaxation_time_1e18_per_ohm_m_s": {"300 K": 0.059, "600 K": 1.2, "900 K": 4.3}, "undoped_conductivity_over_relaxation_time_by_axis_1e18_per_ohm_m_s": {"best conducting": {"300 K": 0.12, "600 K": 2.3, "900 K": 7.8}, "second": {"300 K": 0.044, "600 K": 0.95, "900 K": 3.4}, "third": {"300 K": 0.019, "600 K": 0.48, "900 K": 1.8}}, "undoped_carriers_of_each_sign_per_cm3": {"300 K": 5.1e+17, "600 K": 1.2e+19, "900 K": 4.7e+19}, "fermi_level_above_the_conduction_band_bottom_eV": {"300 K": [-0.1, -0.04, 0.04, 0.26], "600 K": [-0.12, -0.1, 0.0, 0.24], "900 K": [-0.12, -0.11, -0.04, 0.22]}, "conductivity_mass_in_electron_masses": {"300 K": [0.75, 0.75, 0.74, 0.8], "600 K": [0.75, 0.75, 0.75, 0.82], "900 K": [0.78, 0.78, 0.79, 0.86]}, "seebeck_mass_in_electron_masses": {"300 K": [1.4, 1.4, 1.3, 1.4], "600 K": [1.3, 1.3, 1.3, 1.5], "900 K": [1.4, 1.4, 1.4, 1.5]}, "highest_power_factor_over_relaxation_time_1e10_W_per_m_K2_s": {"300 K": 8.7, "600 K": 24, "900 K": 48}, "doping_at_that_power_factor_per_cm3": {"300 K": 1e+20, "600 K": 1e+21, "900 K": 1e+21}, "seebeck_coefficient_at_that_power_factor_microvolt_per_K": {"300 K": -151, "600 K": -83, "900 K": -121}, "with_a_coefficient_of_at_least_100_microvolt_per_K": {"highest_power_factor_over_relaxation_time_1e10_W_per_m_K2_s": {"600 K": 24}, "doping_at_that_power_factor_per_cm3": {"600 K": 5e+20}, "seebeck_coefficient_at_that_power_factor_microvolt_per_K": {"600 K": -111}}, "gap_of_these_bands_eV": 0.22}, "structure": {"cell": {"a": 8.995, "b": 3.112, "c": 7.711, "beta": 119.2}, "sites": [["Os", "4i", 0.1545, 0, 0.2012], ["Ge", "4i", 0.144, 0, 0.5321], ["Ge", "4i", 0.3987, 0, 0.1085]], "relaxed_in": "r²SCAN", "starting_structure": "a calculated one from the Materials Project"}, "ground_state": {"method": "r²SCAN", "program": "dft", "energy_above_hull_meV_per_atom": 0, "magnetic_order": "none"}, "notes_on_the_results": {"notes": ["The bands are r²SCAN's, corrected by a fit to HSE06's own levels at 58 k-points. Near the edges the fit misses a point that is left out of it by about 6 meV, on average.", "The bands have a gap of 0.22 eV, against an overlap of 0.07 eV in r²SCAN with spin–orbit coupling. HSE06 was made self-consistent on a thin k-mesh, which can widen a narrow gap by about 0.05 eV.", "Within 0.3 eV of their bottom, the conduction bands have minima at a point near k = (0.98, 0.23, −0.01) (2 valleys). Here k is in the reciprocal axes of the conventional cell. Valleys with a barrier of under 15 meV between them count as one.", "If the real crystal has a gap, even HSE06 may leave it too narrow or closed, since the structure was relaxed without one, which can move the bonds that set it.", "The undoped crystal's own electrons and holes change the coefficient by 10 μV/K or more up to 10¹⁸ per cm³ at 300 K, up to 10²⁰ at 600 K and up to 10²⁰ at 900 K, and the second set's often at heavier doping and lower temperature too. Those values, of which some even have their sign reversed, hang on the gap, and on giving electrons and holes the same relaxation time.", "The highest power factor is sought among the dopings of 10¹⁷ to 10²¹ per cm³ that give the coefficient the carriers' own sign, and leave the Fermi level within 0.5 eV of the gap. At 600 and 900 K it is still rising at one of those limits. At 600 K its coefficient is under 100 μV/K in size, so the carriers' own conduction of heat would leave a poor thermoelectric.", "The remaining notes are on the crystal's structure and ground state.", "The ground state's bands, in r²SCAN, touch or overlap only slightly, and that functional can close a real gap."]}, "run_times": {"this_property": ["r²SCAN+SOC single point with band energies, 8 runs (6 atoms, 675 k-points): from 12 s (bands at 10 k-points) to 23 s (bands at 149 k-points) on 16 vCPUs (AMD EPYC), summing to 2.5 min.", "Gaussian-process model of a hybrid's correction to the bands, 3 runs: 1 s each on 4 vCPUs (Intel Xeon), summing to 3 s.", "HSE06+SOC single point with band energies, 2 runs (6 atoms, 48 k-points, light settings): 39 s (bands at 17 k-points) and 42 s (bands at 22 k-points) on 16 vCPUs (AMD EPYC).", "BoltzTraP2, band interpolation and Boltzmann transport (6 atoms, 3 bands, 661 irreducible k-points): 8 s on 4 vCPUs (Intel Xeon).", "BoltzTraP2, band interpolation and search for valleys (6 atoms, 3 bands, 661 irreducible k-points): 7 s on 4 vCPUs (Intel Xeon).", "Together these used 63 vCPU-minutes."]}}